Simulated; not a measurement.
{"property": "migration barrier of a dopant or an impurity", "host": "ZrSiO4", "host_structure": "zircon-type", "guest": "H", "defect": "interstitial H", "charge": 1, "unpaired_electrons": 0, "choice_of_charge": "A rough first look in r²SCAN tried the charges +1 and −1. This one was taken as the lowest of those over part of the gap. It needn't be the stable one at a given Fermi level.", "definition": "The highest point of the lowest path that was found on which the guest can travel without end in at least one direction, counted from the defect's lowest form (a form is a relaxed local minimum), at a fixed charge and spin. As for diffusion in equilibrium, the path needn't pass through that form, though a guest that starts there has to get out of it first. The guest may take a host atom's site while that atom stays beside it (within 3.3 Å for the lowest form, unless the path has a lower one, and about 4.7 Å on the way, or 0.3 Å more in the larger cell). It leaves out the energy to form the defect, and any trapping at others.", "method": "Plane-wave PAW DFT in our DFT code, on the host's r²SCAN lattice, with the supercell fixed and all atoms free. Forms were relaxed from many starts and joined by climbing-image elastic bands, in r²SCAN at 420 eV, in 96 sites with one mean-value k-point. The search then went on from its low forms and hops in 324 sites with the Γ point. In all it took 61 relaxations and 42 bands in r²SCAN. r²SCAN's barrier is from single points on the deciding structures, at 520 eV with one mean-value k-point. HSE06's adds to each of those the change from r²SCAN to HSE06 in the 96-site cell, where both relaxed the forms and the bands. HSE06 had no search of its own. The barrier has no spin polarisation. Single points at 420 eV, with the searches' k-points, then tested the lowest form and the highest saddle against r²SCAN's triplet and, if that lay under 2.5 eV above, against a start with opposite spins. Warnings about magnetism can come from those. A charged cell has a uniform background, and no correction, which would nearly cancel in a barrier. There is no zero-point, thermal, spin–orbit or added dispersion term.", "known_errors": "Against measured barriers of interstitials, r²SCAN missed 13 in covalent semiconductors, mostly silicon, by 0.11 eV on average (at worst 0.75 too low); 5 of H, Li and He in TiO₂, SnO₂ and In₂O₃ by 0.42 eV on average (at worst 1.15 too low); and 10 loosely measured ones, most in nitrides, by 0.43 eV on average (at worst 1.15 too low). HSE06 did about as well. None was of a halogen or in HfO₂, ZrO₂ or Al₂O₃, and a measured barrier can include trapping or be along a harder direction. The search can miss a lower form or path. A second one, with other random starts and twice the effort, moved 3 of 97 barriers by over 0.1 eV. VASP, on the same structures, came within 0.02 eV of 18 r²SCAN barriers of closed-shell defects in hosts with a gap, on average, and 0.11 at worst.", "migration_barrier_eV": {"r2SCAN": 0.38, "HSE06": 0.39}, "r2SCAN_barrier_is_for_travel": "along [0 0 1]", "directions": {"about": "These are r²SCAN's as relaxed, and those by extent count from form A. Directions and planes are in the conventional cell, and stand for their equivalents, which together may span more dimensions than one path does. All but the lowest had a lighter search, and so are upper bounds.", "r2SCAN_barriers_by_extent_of_travel_eV": {"along [0 0 1]": 0.37, "in all three dimensions": 0.77}}, "path": {"about": "Structures and energies here are r²SCAN's as relaxed, before the final single points, and energies count from form A. A letter stands for all of a form's copies by symmetry, and a hop may be taken either way. Up to five of the lowest forms are listed, with those on the path. Other atoms than those named may lie well off their sites.", "forms": {"A": {"r2SCAN_energy_eV": 0.0, "is": "H between the sites. Nearest to the guest are 1 O at 0.99 Å."}}, "hops": [{"hop": 1, "between": ["A", "A"], "largest_moves": "H by 1.6 Å", "r2SCAN_energies_along_it_eV": [0.0, 0.16, 0.37, 0.1, 0.0], "is_the_highest": true}], "a_sequence_of_hops_that_repeats": [1], "at_the_highest_saddle": "Nearest to the guest are 2 O at 1.22 to 1.23 Å."}, "r2SCAN_as_relaxed_by_sites_in_the_supercell_eV": {"96": 0.38, "324": 0.37, "96, for the larger cell's form and saddle": 0.38}, "structures": {"about": "The cells are the host's r²SCAN ones. The atoms are those within 4.5 Å of the guest, in Å from it, as r²SCAN relaxed them. The saddle needn't lie beside the lowest form.", "space_group": "I4_1/amd (141)", "conventional_cell_ang": [[6.624, 0.0, 0.0], [0.0, 6.624, 0.0], [0.0, 0.0, 5.988]], "supercell_ang": [[-9.935, 9.935, 8.982], [9.935, -9.935, 8.982], [9.935, 9.935, -8.982]], "lowest_form": ["H 0.00 0.00 0.00", "O 0.98 -0.13 0.08", "O -1.86 -0.14 -0.41", "Si 1.27 -1.48 -0.93", "O -0.79 -1.39 1.71", "O -0.78 1.96 1.05", "O 0.07 2.00 -1.29", "O 0.06 -1.47 -1.98", "Si -2.02 -1.38 0.64", "Zr 1.32 2.09 0.63", "O 1.32 -2.57 0.23", "Zr 1.28 -1.40 2.20", "O 1.30 0.74 2.50", "Zr -2.03 1.99 -0.87", "O -2.04 -2.58 -0.45", "Si 1.29 1.96 -2.36", "O 2.50 1.95 -1.27", "Zr -2.03 -1.37 -2.39", "O 2.52 -1.33 -1.92", "O -2.01 0.74 -2.78", "Si -2.01 1.95 2.12", "O 1.27 0.73 -3.42", "O -2.01 0.73 3.19", "O -3.24 -1.34 1.70", "O -3.22 1.95 1.04", "O 3.33 -1.30 1.66", "O 3.38 1.95 1.05", "O 0.08 -1.36 4.06", "O 1.31 3.19 2.55", "Si 1.30 1.94 3.61", "O 1.30 4.10 0.21", "Zr 1.29 -1.36 -3.90", "Zr -2.04 -1.36 3.64"], "highest_saddle": ["H 0.00 0.00 0.00", "O 0.70 0.68 0.73", "O -1.05 -0.31 -0.57", "Zr -1.41 0.96 1.45", "Si 2.07 0.87 -0.18", "Si -1.27 0.95 -1.65", "O 2.09 -0.34 -1.25", "O -1.32 -1.18 1.78", "O 0.79 -2.40 0.29", "O -1.34 2.11 -0.53", "Zr -1.30 -2.49 -0.13", "O -0.06 0.96 -2.71", "O 2.04 2.11 -1.21", "O -0.07 -2.45 -2.05", "O 2.01 -1.20 2.44", "O -0.08 0.91 3.26", "Si 2.01 -2.42 1.37", "O 3.19 0.90 0.98", "Zr 2.03 -2.44 -1.64", "O -3.40 0.86 0.94", "Zr 2.05 0.87 2.92", "O -1.30 3.00 1.81", "O -2.51 0.84 -2.67", "Zr 2.04 0.89 -3.16", "Si -1.30 -2.40 2.86", "O -2.50 -2.39 -2.03", "O 3.23 -2.42 0.29", "Si -1.29 -2.42 -3.12", "O -3.38 -2.41 0.30", "O -1.29 -3.63 1.79", "O -2.52 0.92 3.31", "O 2.01 -1.21 -3.56", "O 0.79 4.19 0.29", "O 1.96 2.93 2.41", "Zr -1.30 4.23 -0.14"]}, "warnings_in_any_run_including_those_set_aside": {"cutoff_below_recommended": "The cutoff of 420 eV is below the recommended 500 eV.", "barrier_in_doubt": "The path is highest at an end point, so it has no barrier, to the accuracy of force_tolerance.", "neb_end_point": "The last end point is at least 0.135 eV higher than another geometry on the same side of the energy maximum, so the barrier from this end point is underestimated.", "lost_moment": "An atom or the cell lost its initial magnetic moment."}, "run_times": ["a first look at one charge, with several r²SCAN relaxations side by side, in our DFT code (97 atoms): 172 s on 16 vCPUs (AMD EPYC).", "a stretch of the search, which is many r²SCAN relaxations and elastic bands, in our DFT code, 2 runs (97 to 325 atoms): 1,752 to 2,983 s each on 16 vCPUs (AMD EPYC).", "r²SCAN single point, in our DFT code, 2 runs (97 atoms): 21 to 23 s each on 16 vCPUs (AMD EPYC).", "r²SCAN single point, at the higher cutoff and on the finer mesh, in our DFT code, 2 runs (325 atoms): 98 to 111 s each on 16 vCPUs (AMD EPYC).", "relaxations in r²SCAN and then in HSE06, in our DFT code (97 atoms): 59 s on 16 vCPUs (AMD EPYC).", "elastic bands in r²SCAN and then in HSE06, with their ends' relaxations, in our DFT code (97 atoms): 288 s on 16 vCPUs (AMD EPYC).", "HSE06 single point, in our DFT code (97 atoms): 47 s on 16 vCPUs (AMD EPYC).", "r²SCAN single points that test a closed shell against spin-polarised states, in our DFT code, 3 runs (97 to 325 atoms): 50 to 314 s each on 16 vCPUs (AMD EPYC)."]}